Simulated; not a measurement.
{"formula": "PtO2", "space_group": "Cmce", "property": "effective masses", "method": {"name": "r²SCAN+rVV10 without spin–orbit coupling or phonons, as the bare bands' conductivity masses, averaged over each edge's carriers at 300 K", "program": "The DFT code and BoltzTraP2 26.3.1"}, "notes": ["The layers lie in the ab plane.", "A carrier's mass is the harmonic mean over directions.", "The distance to the next band is the least at one k-point, among the states within 0.1 eV of the edge.", "Spin–orbit coupling on its heavy atoms can change the masses markedly.", "Coordinates of k are in the reciprocal axes of the conventional cell.", "The remaining notes are on the crystal's structure and ground state.", "In our tests on compounds of Rh, Ir, Pd, Pt or Au with oxygen or a halogen, the gap in r²SCAN+rVV10 was typically 30 to 50% narrower than HSE06's, which may itself be too wide."], "caution": "Some of these results are doubtful; see the notes after them.", "structure": {"cell": {"a": 3.129, "b": 5.376, "c": 8.458}, "sites": [["Pt", "4a", 0, 0, 0], ["O", "8f", 0, 0.1656, 0.3895]], "relaxed_in": "r²SCAN+rVV10", "starting_structure": "a calculated one from the Alexandria database"}, "values": {"electron_mass_mₑ": 1.0, "electron_masses_by_direction_mₑ": {"along a": 0.77, "along b": 1.1, "along c": 1.3}, "electron_mass_within_layers_mₑ": 0.9, "electron_density_of_states_mass_mₑ": 3.2, "effective_density_of_conduction_states_at_300_K_per_cm3": 1.4e+20, "conduction_bottom_at": "near k = (0.35, 0.34, 0)", "distance_to_the_next_conduction_band_eV": 0.5, "hole_mass_mₑ": 4.4, "hole_masses_by_direction_mₑ": {"along b": 3.0, "along a": 3.0, "along c": 45}, "hole_mass_within_layers_mₑ": 3.0, "hole_density_of_states_mass_mₑ": 19, "effective_density_of_valence_states_at_300_K_per_cm3": 2.1e+21, "valence_top_at": "near k = (0, 0.21, 0.07)", "distance_to_the_next_valence_band_eV": 0.0}, "ground_state": {"method": "r²SCAN+rVV10", "program": "dft", "energy_above_hull_meV_per_atom": 83, "magnetic_order": "none"}, "notes_on_the_results": {"notes": ["HSE06 puts the valence top near k = (0, 0.25, 0.33), so the holes' masses may differ from these.", "The gap of these bands, 1.76 eV, is well under HSE06's with spin–orbit coupling, 3.15, so their edges may be other states than the real ones, or have other shapes.", "The remaining notes are on the crystal's structure and ground state.", "The crystal's relaxation moved far from the starting structure.", "The crystal's relaxation began in space group C2/c with 6 atoms in the primitive cell, and ended within 0.03 Å of the higher symmetry of space group Cmce.", "The crystal lies 83 meV per atom above another structure of this formula, a measured one (COD 1530633) in space group Pnnm."], "on_the_method": {"known_error": "We have no test on bands as narrow as its holes', whose masses depend strongly on the functional, and whose real carriers often hop as small polarons."}}, "run_times": {"this_property": ["r²SCAN+rVV10 single point with band energies, 6 runs (6 atoms, 120 k-points): from 3 s (bands at 2 k-points) to 7 s (bands at 320 k-points) on 4 vCPUs (AMD EPYC), summing to 36 s.", "BoltzTraP2, band interpolation and Boltzmann transport (6 atoms, 4 bands, 654 irreducible k-points): 18 s on 4 vCPUs (AMD EPYC).", "Together these used 3.6 vCPU-minutes."]}}